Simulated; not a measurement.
{"formula": "CsCuCl2", "space_group": "R-3m", "property": "orbital make-up of the electronic states", "method": {"name": "r²SCAN+rVV10, with Löwdin's projections of the states", "program": "our DFT code", "known_error": "In our tests on 61 crystals, our DFT code and VASP agreed within 0.05 eV on a centre and 1 point on a share nine times in ten, but another choice of orbitals often changes a share by 10 to 60% of itself, and typically moves a centre by 0.1 eV, or by 0.3 for an early metal's d and 0.7 for a metal's p."}, "notes": ["Our DFT code projects the states on free atoms' orbitals, made orthogonal by Löwdin's method, and our own script averages over energy, so counts and shares are approximate.", "A shell's centre is the mean energy of the middle 80% of its filled states, over all its element's atoms, and its marks are the means around their 10% and 90% points. Its count includes its share of the bonds, so a formally empty shell has one too.", "Energies are from the valence-band top, and states are counted down to −12 eV, or −17 for Cs 5p and Cl 3p. A shell may have gaps between its marks, so its centre is a mean and needn't be a level. Weight in a distant band can pull a mark far out, and the centre too.", "The shares of the highest filled and the lowest empty state are means over any states that are degenerate with them. Those within 0.3 eV can differ, since a flatter band nearby can outweigh that state.", "The empty d shell of Cs isn't projected on, so the other atoms' shares take in part of that weight.", "These states are calculated without spin–orbit coupling, which would split Cs 5p.", "The remaining notes are on the crystal's structure and ground state.", "r²SCAN binds monovalent Cu in halides too weakly against divalent Cu and the metal, by 0.3 to 0.5 eV for each Cu atom in our tests against measurement. So it makes the real CuCl, CuBr and CuI unstable, and halides with less Cu too stable.", "r²SCAN+rVV10 puts Cu's and Ag's filled d levels too high, so such a compound's gap is typically 1 to 2 eV too narrow, and can close."], "caution": "Some of these results are doubtful; see the notes after them.", "structure": {"cell": {"a": 5.43, "c": 21.145}, "sites": [["Cs", "3a", 0, 0, 0], ["Cu", "3b", 0, 0, 0.5], ["Cl", "6c", 0, 0, 0.4014]], "relaxed_in": "r²SCAN+rVV10", "starting_structure": "a calculated one from the Alexandria database"}, "values": {"filled_shells": {"Cs 5p": {"electrons_per_atom": 6.0, "centre_eV": -7.37, "lower_mark_eV": -7.4, "upper_mark_eV": -7.2}, "Cu 3d": {"electrons_per_atom": 9.7, "centre_eV": -0.39, "lower_mark_eV": -2.2, "upper_mark_eV": -0.1}, "Cl 3p": {"electrons_per_atom": 5.7, "centre_eV": -2.82, "lower_mark_eV": -4.1, "upper_mark_eV": -1.4}}, "shares_within_0.3_eV_of_the_valence_band_top_percent": {"Cu 3d": 75, "Cl 3p": 19, "the rest": 6}, "shares_within_0.3_eV_of_the_conduction_band_bottom_percent": {"Cu 3d": 9, "Cl 3p": 8, "the rest": 83}, "shares_of_the_highest_filled_state_percent": {"Cu 3d": 73, "Cl 3p": 26, "the rest": 1}, "shares_of_the_lowest_empty_state_percent": {"Cu 3d": 10, "Cl 3p": 6, "the rest": 84}}, "ground_state": {"method": "r²SCAN+rVV10", "program": "our DFT code", "energy_above_hull_meV_per_atom": 145, "magnetic_order": "none"}, "notes_on_the_results": {"notes": ["The highest energy at which Cs 5p holds most of the states is −7.29 eV, and the next band begins 2.65 eV above that.", "The rest of the states lies in shells that aren't named, such as most elements' outer s, or in no orbital, as between the atoms. At the conduction-band bottom it is so large that the named shells are a poor description. Most metals' empty p shells aren't projected on, so their neighbours' counts and shares take in part of that weight.", "The remaining notes are on the crystal's structure and ground state.", "Another structure of this formula, one built by analogy with a form of CsAgCl₂, in space group Cmcm, lies 112 meV per atom below the crystal."]}, "run_times": {"this_property": ["Our DFT code, r²SCAN+rVV10 single point with density of states (4 atoms, 6×6×6 k-mesh, 12×12×12 k-mesh for the density of states): 7 s on 16 vCPUs (Intel Xeon)."]}}